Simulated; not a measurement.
{"formula": "SnO2", "space_group": "P4_2/mnm", "property": "sound speeds, the Debye temperature, and rough estimates of the thermal conductivity", "method": {"name": "Christoffel's equation for sound, starting from the crystal as relaxed in revPBE", "program": "dft", "run_in": "revPBE", "by_quantity": ["Debye temperature, longitudinal speed of sound, transverse speed of sound: revPBE, from the elastic constants"], "in_general": "The elastic constants, from strained cells in the ground state's own method, give the speeds and the Debye temperature. Cahill's model gives the conductivity of a glass, and Slack's formula a rough one for the crystal, with no scattering calculated and the anharmonicity guessed from Poisson's ratio. In our test on 51 measured crystals, with r²SCAN's elastic constants, Slack's was typically off by a factor of 2.6, either way. The ground state's own program gives the stresses. Our own scripts fit the elastic constants to them, and apply the published formulas."}, "values": {"longitudinal_sound_speed_of_a_polycrystal_in_km/s": 6.44, "shear_sound_speed_of_a_polycrystal_in_km/s": 3.55, "Debye_mean_of_the_sound_speeds_in_km/s": 3.86, "highest_sound_speed_in_any_direction_in_km/s": 7.46, "lowest_sound_speed_in_any_direction_in_km/s": 2.34, "acoustic_impedance_of_a_polycrystal_in_MRayl": 42.0, "Debye_temperature_from_the_elastic_constants_in_K": 491, "least_lattice_thermal_conductivity_at_300_K_by_Cahill's_model_in_W/(m_K)": 1.15, "lattice_thermal_conductivity_at_300_K_by_Slack's_formula_in_W/(m_K)": 15.9}, "structure": {"cell": {"a": 4.862, "c": 3.247}, "sites": [["Sn", "2a", 0, 0, 0], ["O", "4f", 0.3068, 0.3068, 0]], "relaxed_in": "revPBE", "starting_structure": "a measured one from the Crystallography Open Database"}, "notes_on_the_results": {"notes": ["Sound, from the elastic constants by the DFT code's revPBE: in a polycrystal 6.44 km/s lengthwise and 3.55 in shear, from a bulk modulus of 161 GPa, a shear modulus of 82.3 GPa and a density of 6.52 g/cm³. Its acoustic impedance is 42.0 MRayl.", "The three waves' speeds in km/s are 5.51, 5.10 and 3.54 along a; 7.46, 3.54 and 3.54 along c. Over all directions they range from 2.34 to 7.46.", "Debye temperature: 491 K, from a mean speed of 3.86 km/s, which is over the single crystal's directions and weights the slowest waves most.", "Cahill's model gives 1.15 W/(m K) at 300 K for the conductivity that its lattice would have as a glass, which is roughly the least that it could have.", "Slack's formula gives 16 W/(m K) at 300 K, for 6 atoms in the primitive cell and a Grüneisen parameter of 1.66, which is only guessed from Poisson's ratio, 0.28. No scattering of phonons was calculated."]}, "run_times": {"this_calculation": ["revPBE relaxation in a fixed cell for the elastic constants, 2 runs (6 atoms, 648 k-points, 4 steps): 7 to 22 s each on 16 vCPUs (Intel Xeon).", "revPBE relaxation in a fixed cell for the elastic constants, 2 runs (6 atoms, 648 k-points, 3 steps): 12 to 34 s each on 4 vCPUs (Intel Xeon).", "Together these used 11 vCPU-minutes."]}}